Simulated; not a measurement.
{"what": "Modifying a surface, as before an etch: added F, on bare Al(110)", "coverage": "12 F atoms in the cell, which is 13.3 per nm², or 3/2 for each (1×1) cell of the unreconstructed face", "series": "The coverage changes, through 1, 2, 4, 6, 8, 12, 16 and 24 in the cell.", "method": "Plane-wave PAW DFT in our DFT code, with a smooth cutoff centred on 570 eV, a shifted 3×4 mesh, a dipole correction, and Gaussian smearing of 0.2 eV, extrapolated to zero. Slabs and gases were relaxed in r²SCAN+rVV10. RPBE and rev-vdW-DF2 are single points on the r²SCAN+rVV10 structures and lattice, and of those only rev-vdW-DF2 has dispersion. The cell keeps the untreated lattice, so a modified layer can be strained. Energies have no zero-point, thermal or spin–orbit terms, and none is a barrier. Each slab's energy had a search for lower electronic states, spin-polarised ones included. Each gas is the lowest of a few shapes, in each functional's own lowest spin, which needn't be the measured ground state.", "starting_surface": "Al₆₄, over 90.0 Å². The slab was cut from the bulk crystal, with 8 atomic layers. The lowest 3 are held at the bulk's places.", "search": "Basin hopping with short anneals, on the learned potentials PET-MAD-XS and PET-MAD-S (1.6), which have no spin, tried 15,099 structures, with the added atoms on the surface, in its bonds and beneath it. From the lowest, 200 more were tried on another learned potential. The lowest structures with other added elements were also tried here, first on a learned potential. The surface's own atoms could move, but none was added or lost. A structure didn't count if a molecule had come off, if two like added atoms had bonded, if one lay among the held atoms, or if it stood over 6 Å above the starting top. DFT calculated 20 of them and relaxed 7, with PET-MAD-S choosing the optimiser's steps. DFT ranked them without spin, apart from the few that had a search for lower states. The lowest in this cell needn't be the real surface's form, nor one that it can reach.", "known_errors": "This kind's check against measurements passed for structures, and missed for energies and levels. In r²SCAN+rVV10, 25 bond lengths of adatoms on metals, Si and Ge were off by a mean 1.3% (0.03 Å), and the commonest site was right in all 30 layers, though for I on Ni(100) the lowest structure was a rebuilt one, and not the measured overlayer. It overbound H, O, Cl and I on metals by a mean 12% of the bond to the free atom (0.41 eV in 14 cases, against a mark of 8%), and by 28% in the four with a halogen. On those 14, rev-vdW-DF2 erred by 12% and RPBE by 5%. They take the lowest calculated coverage, which can be below the measured one. In r²SCAN+rVV10, eight changes of a work function, ionisation energy or electron affinity were off by a mean 38% (0.51 eV, against a mark of 25%), and 11 of 12 measured signs were right. The largest error was 87% (2.6 eV), for O on diamond, where the search found a rebuilt layer that the real surface needn't have. Against nine measured enthalpies of reactions among main-group gases, the bare electronic energies were off by a mean 2% (0.16 eV) in r²SCAN+rVV10, 8% in RPBE, 5% in rev-vdW-DF2 and 2% in HSE06. Against four of tungsten's fluorides, which also lack spin–orbit coupling, r²SCAN+rVV10 overbound by a mean 7% (0.9 eV). Removal energies haven't been checked against measurements, and aren't etch rates. They can jump by several eV between coverages, with how well the hole heals. Of about 1,600 whose remaining atoms another calculation also reached, a fifth were over 10% lower with the rest in its lowest known form. RPBE's removal energies can be far below the others'. In one test each on Si, TiN and HfO₂, relaxing the slabs in RPBE at its own volume raised them by 1, 5 and 19% (up to 0.65 eV), which closed under a fifth of that difference. A second search, twice as hard and from another seed, ended over 0.05 eV a cell above or below the first in 3 of 78 plain overlayers, and in 33 of 76 rebuilt layers. Those 33 differed by a median 3% of the mean reaction energy (0.04 eV), and four by over 10%. On the same structures and one k-point, VASP differed from our DFT code by a mean 0.7% in both 173 reaction energies (0.01 eV) and 100 removal energies (0.03 eV). Lower structures can still have been missed. A rebuilt layer's shift of levels depends on the structure that its search ended in, which all the methods share. In 76 such layers a second search moved it by a mean 22% (0.24 eV) in r²SCAN+rVV10, and by up to 2 eV, with a change of sign. It moved 78 plain overlayers' shifts by a mean 4%, and seven of those by 0.05 to 0.5 eV.", "lowest_structure_in_r²SCAN+rVV10": "Back bonds broken in the cell: 28. Added atoms that lie beneath a neighbour: 6. Atoms other than H, N, O, S and halogens that lie over 1.2 Å from the starting places that they best match: 5 Al (up to 3.4 Å; 3 lifted by over 1.5 Å, and at most 3.2). New bonds among the surface's own atoms: 2 Al–Al.", "reaction_energies_eV (negative is downhill)": [{"reaction": "1/2 F₂(g) → F(surface)", "mean_from_the_starting_surface": {"r²SCAN+rVV10": -4.82, "RPBE": -4.25, "rev-vdW-DF2": -4.58}, "methods_on_its_sign": "they agree", "mean_from_8_to_12_in_the_cell": {"r²SCAN+rVV10": -4.88, "RPBE": -4.24, "rev-vdW-DF2": -4.65}}, {"reaction": "F(g) → F(surface)", "mean_from_the_starting_surface": {"r²SCAN+rVV10": -5.68, "RPBE": -5.23, "rev-vdW-DF2": -5.76}, "methods_on_its_sign": "they agree"}, {"reaction": "HF(g) → F(surface) + 1/2 H₂(g)", "mean_from_the_starting_surface": {"r²SCAN+rVV10": -2.01, "RPBE": -1.55, "rev-vdW-DF2": -1.87}, "methods_on_its_sign": "they agree"}], "taking_off_an_atom": {"about": "The energy to take one atom of the surface into the gas, alone or with ligands from within 5 Å. PET-MAD-S ranked up to 12 unlike atoms that have enough within that reach, mostly with only their own and the nearest others, and DFT relaxed what the easiest of those left behind. That had no further search, so each value is an upper bound on its reaction's energy in this cell. A lone atom was taken from a modified site. Bonds and moves are net changes, since a like atom can drop into the hole. Only these products were tried.", "from_this_surface": [{"leaves_as": "AlF(g)", "its_unpaired_electrons_in_r²SCAN+rVV10": 0, "energy_eV": {"r²SCAN+rVV10": 3.05, "RPBE": 1.68, "rev-vdW-DF2": 2.44}, "methods_on_the_sign": "they agree", "bonds_cut": {"Al–Al": 2, "Al–F": 2}, "its_ligands": "It had 1 of its 1 ligand already.", "atoms_tried": 8, "largest_move_of_the_rest_Å": 1.23}, {"leaves_as": "AlF₃(g)", "its_unpaired_electrons_in_r²SCAN+rVV10": 0, "energy_eV": {"r²SCAN+rVV10": 3.27, "RPBE": 1.62, "rev-vdW-DF2": 2.67}, "methods_on_the_sign": "they agree", "bonds_cut": {"Al–Al": 1, "Al–F": 4}, "its_ligands": "It had 3 of its 3 ligands already.", "atoms_tried": 8, "largest_move_of_the_rest_Å": 0.79}], "from_the_starting_surface": [{"leaves_as": "Al(g)", "its_unpaired_electrons_in_r²SCAN+rVV10": 1, "energy_eV": {"r²SCAN+rVV10": 3.92, "RPBE": 3.27, "rev-vdW-DF2": 3.48}, "methods_on_the_sign": "they agree", "bonds_cut": {"Al–Al": 7}, "atoms_tried": 3, "largest_move_of_the_rest_Å": 0.09}]}, "the_modified_layer": {"about": "All in r²SCAN+rVV10, as means over each group. For the surface's own atoms, two numbers are the values before and after the modification. Bonds are judged by distance. A back bond joins two of the starting surface's atoms, other than H and terminal groups, and counts as broken once it's 25% longer or another atom has gone into it. ICOHP (more negative for a stronger covalent bond, and not a bond energy) and the bond order ICOBI come from our DFT code's own, still provisional projection, and compare only between bonds of the same elements. Bader's charges are left out where their basins are in doubt. Löwdin's depend on the projection, and show only trends.", "added_atoms": [{"atoms": "6 F, bonded to 2 Al, with at least one of those over 0.6 Å above it", "height_over_those_Å": -0.07, "Bader_charge_e": -0.93, "Löwdin_charge_e": -0.47, "F–Al": {"length_Å": 1.812, "range_Å": [1.76, 1.89], "ICOHP_eV": -5.0, "ICOBI": 0.37}}, {"atoms": "4 F, bonded to 2 Al", "height_over_those_Å": 0.67, "Bader_charge_e": -0.91, "Löwdin_charge_e": -0.47, "F–Al": {"length_Å": 1.834, "range_Å": [1.74, 1.95], "ICOHP_eV": -4.98, "ICOBI": 0.38}}, {"atoms": "2 F, bonded to 1 Al", "height_over_those_Å": 1.24, "Bader_charge_e": -0.86, "Löwdin_charge_e": -0.54, "F–Al": {"length_Å": 1.632, "ICOHP_eV": -7.78, "ICOBI": 0.67}}], "lowest_and_highest_added_atom_over_the_starting_top_Å": [0.22, 4.33], "mean_distance_to_the_nearest_like_added_atom_Å": {"F": 2.47}, "the_surface's_atoms": [{"atoms": "2 Al, bonded to 1 F of the added atoms", "rise_Å": -0.12, "Bader_charge_e": [0.0, 0.37], "change_of_Löwdin_charge_e": 0.34, "back_bonds_an_atom": {"before": 9.0, "kept": 6.5, "broken": 2.5}, "kept_back_bonds": {"to": "Al", "length_Å": [2.813, 2.771], "ICOHP_eV": [-1.87, -2.32], "ICOBI": [0.285, 0.347]}}, {"atoms": "2 Al, bonded to 2 F of the added atoms", "rise_Å": 0.88, "Bader_charge_e": [-0.07, 0.8], "change_of_Löwdin_charge_e": 0.67, "back_bonds_an_atom": {"before": 7.0, "kept": 2.0, "broken": 5.0, "new": {"Al": 0.5}}, "kept_back_bonds": {"to": "Al", "length_Å": [2.787, 2.699], "ICOHP_eV": [-2.24, -3.34], "ICOBI": [0.369, 0.534]}}, {"atoms": "2 lifted Al, bonded to 5 F of the added atoms", "rise_Å": 3.01, "Bader_charge_e": [-0.07, 2.64], "change_of_Löwdin_charge_e": 1.55, "back_bonds_an_atom": {"before": 7.0, "kept": 0.0, "broken": 7.0, "new": {"Al": 0.5}}}, {"atoms": "1 lifted Al, bonded to 6 F of the added atoms", "rise_Å": 1.97, "Bader_charge_e": [-0.07, 2.65], "change_of_Löwdin_charge_e": 1.48, "back_bonds_an_atom": {"before": 7.0, "kept": 0.0, "broken": 7.0, "new": {"Al": 1.0}}}], "broken_back_bonds_in_the_cell": 28}, "levels_eV": {"work_function_before_and_after": {"r²SCAN+rVV10": [4.18, 4.95], "RPBE": [4.03, 4.8], "rev-vdW-DF2": [4.26, 5.08]}, "its_change": {"r²SCAN+rVV10": 0.78, "RPBE": 0.77, "rev-vdW-DF2": 0.82}}, "other_structures": {"others_that_r²SCAN+rVV10_relaxed_to_within_0.01_to_0.2_eV_a_cell": 0}, "structure": {"about": "Relaxed in r²SCAN+rVV10, in Cartesian Å, and without its 40 deepest atoms.", "cell": [[11.281, 0.0, 0.0], [0.0, 7.977, 0.0], [0.0, 0.0, 29.0]], "added": ["F 7.61 4.08 16.14", "F 1.65 4.14 15.99", "F 9.46 5.94 15.42", "F 10.45 3.61 15.40", "F 8.53 2.51 14.20", "F 0.60 2.28 13.94", "F 11.04 7.80 13.92", "F 0.01 5.28 13.81", "F 8.57 7.79 13.66", "F 8.75 4.96 13.49", "F 2.21 4.12 13.44", "F 10.00 6.47 12.03"], "others": ["Al 8.83 4.14 15.05", "Al 0.82 3.91 14.59", "Al 9.85 6.46 13.78", "Al 8.52 1.42 12.77", "Al 0.34 1.04 12.62", "Al 5.61 4.04 11.78", "Al 2.91 4.07 11.78", "Al 2.68 0.03 11.76", "Al 7.06 1.95 10.67", "Al 9.99 1.94 10.58", "Al 4.25 1.95 10.56", "Al 4.26 6.10 10.53", "Al 7.04 5.94 10.39", "Al 1.45 2.11 10.38", "Al 1.42 5.98 10.36", "Al 9.84 6.01 10.29", "Al 8.48 3.89 9.19", "Al 5.68 0.03 9.11", "Al 8.46 0.05 9.10", "Al 11.23 4.00 9.06", "Al 0.00 0.03 9.04", "Al 5.63 3.97 9.02", "Al 2.81 0.03 9.01", "Al 2.85 4.02 8.97"]}, "run_times": ["r²SCAN+rVV10 relaxation of the starting surface in our DFT code, with other functionals' single points (64 atoms): 290 s on 16 vCPUs (AMD EPYC).", "r²SCAN+rVV10 relaxations of a gas in our DFT code, with other functionals' single points, 7 runs (1 to 4 atoms): 29 to 1,851 s each on 8 vCPUs (AMD EPYC, Intel Xeon).", "relaxations with the treatment undone, on the learned potential PET-MAD-S (1.6): 48 s on 32 vCPUs (Intel Xeon).", "r²SCAN+rVV10 relaxations of the surfaces that products leave behind, in our DFT code, with other functionals' single points, 2 runs (63 to 74 atoms): 539 to 1,276 s each on 32 vCPUs (AMD EPYC, Intel Xeon).", "basin hopping on the learned potentials PET-MAD-XS and PET-MAD-S (1.6), 2 runs (76 atoms): 1,628 to 1,796 s each on 16 vCPUs (AMD EPYC, Intel Xeon).", "random changes to structures, with no calculation: 7 s on 4 vCPUs (AMD EPYC).", "relaxations with a learned potential, and not DFT, 3 runs (76 atoms): 1 to 30 s each on one shared H100.", "r²SCAN+rVV10 relaxations of a coverage's candidates in our DFT code, with other functionals' single points (76 atoms): 1,650 s on 32 vCPUs (Intel Xeon)."]}